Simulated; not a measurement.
{"formula": "Nb14FePt", "space_group": "P4/mmm", "property": "orbital make-up of the electronic states", "method": {"name": "r²SCAN, with Löwdin's projections of the states", "program": "our DFT code", "known_error": "In our tests on 61 crystals, our DFT code and VASP agreed within 0.05 eV on a centre and 1 point on a share nine times in ten, but another choice of orbitals often changes a share by 10 to 60% of itself, and typically moves a centre by 0.1 eV, or by 0.3 for an early metal's d and 0.7 for a metal's p."}, "notes": ["Our DFT code projects the states on free atoms' orbitals, made orthogonal by Löwdin's method, and our own script averages over energy, so counts and shares are approximate.", "A shell's centre is the mean energy of the middle 80% of its filled states, over all its element's atoms, and its marks are the means around their 10% and 90% points. Its count includes its share of the bonds, so a formally empty shell has one too.", "Energies are from the Fermi level, and states are counted down to −12 eV, or −17 for Nb 4d. A shell may have gaps between its marks, so its centre is a mean and needn't be a level. Weight in a distant band can pull a mark far out, and the centre too.", "Densities of states are of both spins, and are converged to about 5%, except beside narrow peaks and in dips. Those at the Fermi level are averaged over about 0.1 eV, so beside a steep edge they take in its tail.", "The rest of the states lies in shells that aren't named, such as most elements' outer s, or in no orbital, as between the atoms. Most metals' empty p shells aren't projected on, so their neighbours' counts and shares take in part of that weight.", "These states are calculated without spin–orbit coupling, which would split Pt 5d.", "The remaining notes are on the crystal's structure and ground state.", "r²SCAN puts the magnetic metals Cr, Fe and Co too low in energy beside many of their compounds, so one that has been made can seem unstable, most of all where that element is among its competing phases.", "r²SCAN can give a metal moments that are too large, or that the real one lacks, and can choose the wrong order."], "structure": {"cell": {"a": 6.514, "c": 6.541}, "sites": [["Nb", "1a", 0, 0, 0], ["Nb", "1c", 0.5, 0.5, 0], ["Nb", "2e", 0, 0.5, 0.5], ["Nb", "2f", 0, 0.5, 0], ["Nb", "8r", 0.2471, 0.2471, 0.2525], ["Fe", "1b", 0, 0, 0.5], ["Pt", "1d", 0.5, 0.5, 0.5]], "relaxed_in": "r²SCAN", "starting_structure": "a calculated one from the Alexandria database"}, "values": {"filled_shells": {"Nb 4d": {"electrons_per_atom": 4.2, "centre_eV": -1.82, "lower_mark_eV": -3.7, "upper_mark_eV": -0.4}, "Fe 3d": {"electrons_per_atom": 6.7, "centre_eV": -2.25, "lower_mark_eV": -3.5, "upper_mark_eV": -0.5}, "Pt 5d": {"electrons_per_atom": 8.7, "centre_eV": -4.26, "lower_mark_eV": -4.7, "upper_mark_eV": -2.1}}, "states_at_the_fermi_level_per_eV_per_atom": 0.74, "mean_states_per_eV_per_atom_in_ranges_from_the_fermi_level": {"−1.5 to 0 eV": 1.37, "−0.3 to 0 eV": 0.97, "0 to 0.3 eV": 0.67, "0 to 1.5 eV": 0.71}, "shares_at_the_fermi_level_percent": {"Nb 4d": 75, "Fe 3d": 7, "Pt 5d": 2, "the rest": 16}, "states_at_the_fermi_level_per_eV_per_atom_of_its_element": {"Nb 4d": 0.64, "Fe 3d": 0.8, "Pt 5d": 0.22}}, "ground_state": {"method": "r²SCAN", "program": "our DFT code", "energy_above_hull_meV_per_atom": 29, "magnetic_order": "ferromagnetic"}, "notes_on_the_results": {"notes": ["Within 1.5 eV of the Fermi level the density of states, per eV and atom and averaged over about 0.1 eV, is highest (1.71) at −1.35 eV. It stays above half of that from −2.28 to −0.08 eV, which reaches beyond those 1.5 eV. Within 1.5 eV of the Fermi level it is lowest (0.62) at +0.30 eV."]}, "run_times": {"this_property": ["Our DFT code, r²SCAN single point with density of states (16 atoms, 6×6×6 k-mesh, 10×10×10 k-mesh for the density of states, spin-polarised): 1.8 min on 16 vCPUs (Intel Xeon)."]}}